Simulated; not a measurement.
{"formula": "Mg2Cr3VS8", "space_group": "R-3m", "property": "electronic permittivity and Born charges", "method": {"name": "HSE06 perturbation theory, with the ions held, on the structure from r²SCAN, in its magnetic order and averaged over that order's domains", "program": "dft", "known_error": "In our tests of HSE06 on 15 magnetic insulators, beside four in which it gave no value or didn't finish, the electronic permittivity was typically 6% from the measured one, and no crystal's mean error was much over 10%, except in two compounds of Eu, whose values were 20 and 51% too high."}, "notes": ["The indices and the reflectance, at normal incidence, hold well below the gap and above the vibrations, and the polarisability is by Clausius and Mossotti's relation. A single permittivity is a mean over directions, and the single index and the reflectance follow from the mean electronic permittivity. The principal indices are listed lowest first, and the birefringence is their spread.", "Tensors have x along a and y in the plane of a and b, and a Born tensor is that of the atom at its site's listed position, with a row for each direction of the field. An element's sites are numbered in the structure's order.", "The structure's stability wasn't tested in HSE06.", "The remaining notes are on the crystal's structure and ground state.", "r²SCAN can choose the wrong magnetic order, or give one to a crystal that really has none."], "caution": "Some of these results are doubtful; see the notes after them.", "values": {"electronic_permittivity": 6.6, "refractive_index": 2.57, "principal_refractive_indices": [2.566, 2.571, 2.571], "birefringence": 0.005, "reflectance_below_the_gap": 0.193, "electronic_polarisability_Å3_per_formula_unit": 41.3, "electronic_permittivity_tensor": [[6.61, 0, 0], [0, 6.61, 0], [0, 0, 6.58]], "born_charges_e": [{"site": "Mg", "mean": 2.25, "tensor": [[2.21, 0, 0], [0, 2.21, 0], [0, 0, 2.33]]}, {"site": "Cr", "mean": 2.33, "tensor": [[1.55, 0, 0], [0, 3.69, -0.71], [0, -0.7, 1.75]]}, {"site": "V", "mean": 2.91, "tensor": [[1.99, 0, 0], [0, 1.99, 0], [0, 0, 4.75]]}, {"site": "S1", "mean": -1.73, "tensor": [[-1.81, 0, 0], [0, -1.81, 0], [0, 0, -1.58]]}, {"site": "S2", "mean": -1.82, "tensor": [[-1.69, -0.15, -0.1], [-0.15, -1.86, 0.06], [0.01, -0.01, -1.92]]}]}, "structure": {"cell": {"a": 7.219, "c": 17.659}, "sites": [["Mg", "6c", 0, 0, 0.3754], ["Cr", "9d", 0.5, 0, 0.5], ["V", "3a", 0, 0, 0], ["S", "6c", 0, 0, 0.2375], ["S", "18h", 0.1509, 0.8491, 0.0883]], "relaxed_in": "r²SCAN", "starting_structure": "a calculated one from the Materials Project"}, "ground_state": {"method": "r²SCAN", "program": "dft", "energy_above_hull_meV_per_atom": 19, "magnetic_order": "ferromagnetic", "kind_of_order_is_decided_in_this_method": false}, "notes_on_the_results": {"notes": ["Where the gap without exact exchange is narrow or closed, as it is here, HSE06's electronic permittivity can be far off.", "The remaining notes are on the crystal's structure and ground state.", "The magnetic order is undecided, since an order that lay near or below parallel spins in rougher runs has no final run on this structure.", "A distortion to a lower symmetry strains the crystal by up to 0.6% and shifts atoms by up to 0.02 Å, which is averaged out in the structure that is given.", "Without a U, the gap in r²SCAN of a compound with moments on an open d shell can be several times too narrow."]}, "run_times": {"this_property": ["HSE06 single point (14 atoms, 3×3×3 k-mesh, spin-polarised): 1.8 min on 16 vCPUs (Intel Xeon).", "HSE06 DFPT permittivity and Born charges with their ground state (14 atoms, 3×3×3 k-mesh, further k-points of its own for the field's response, spin-polarised): 16 min on 32 vCPUs (Intel Xeon).", "Together these used 9.3 vCPU-hours."]}}